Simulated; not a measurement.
{"film": "amorphous InGaZnO₄", "defect": "an oxygen vacancy", "series": "Oxygen vacancies in amorphous InGaZnO₄, from site to site", "method": "Plane-wave PAW DFT in our DFT code, at the one k-point (¼, ¼, ¼) and at the film's own fixed lattice. r²SCAN found the structures, with the middle of a smooth cutoff at 330 eV in the searches and then at 540 eV. HSE06, DD-PBE0 and HISS are single points at those structures, at 510 eV. DD-PBE0 has 1/ε∞ = 0.276 of exact exchange, by the film's calculated ε∞, and HISS is a double range-separated hybrid. An even number of electrons was relaxed without spin, and then tested for a lower magnetic state in r²SCAN, but in the hybrids only at saddles with a narrow gap. \"HSE06, relaxed\" is no single point, but has each structure converged again in HSE06. At each charge DFT relaxed starting structures about the site, and for a full shell that stayed there a learned potential proposed more. The lowest form at the site was taken, which needn't be the lowest in the cell. Where hops were searched, it then settled, step by step, into any lower minimum that it reaches with its electrons kept, either over less than 0.2 eV or, if that minimum is no hop away, by a way no higher than its lowest hop. Values are for the settled form unless they say otherwise. A vacancy lies at that O site of the perfect film which is left over when all O are matched to those by the least movement, so it can move while trapped electrons stay on some of the same metals. An ionised one often settles at another site, and its main level then includes that move. Annealing, which wasn't done, would let an ionised one find lower sites and the glass close up further about it, and so raise its levels. A formation energy has the Fermi level at the conduction edge, counts O from ½O₂ and H from ½H₂ at rest, and has Kumagai and Oba's correction for a charge's images. A level (q/q′) is the Fermi level at which those charges tie. Levels are counted from the same method's conduction edge in the perfect cell, with its atoms at rest, so a negative one is in the gap and a positive one in the band. That edge is at Γ, from a 2×2×2 mesh. Electrons that spread over more than a quarter of the atoms are the band's, and give no value. Atoms' shares and charges, lengths and harmonic wavenumbers are r²SCAN's. A free energy adds the ideal gas and three modes for each atom that comes or goes, and no other change in the film's vibrations or edges. To see whether the glass itself had relaxed, each full shell's form was undone, with any missing O put back in the best of up to 25 holes. A form one hop away wasn't, and may include such a gain. It's the end of one of the lowest few hops, and others may end lower. In, Ga and Zn count as bonded to O within 2.65, 2.35 and 2.5 Å, and to H within 2.45, 2.2 and 2.25. A bond to O is broken or made if it passes that by 0.15 Å on both sides. Coordinates are in Å from the O, the vacant site, the H or the middle of two H.", "film's_making": "The film is modelled by 8 cubic, periodic and stoichiometric cells of 168 atoms, with no surface and no hydrogen of their own. A learned potential cooled each from a melt, at 10 K/ps from 1,900 to 700 K, at no pressure. r²SCAN relaxed the cells to zero pressure, though a cube keeps a shear stress of about 1 GPa, and aged them: it put a vacancy (neutral, and +2) or a proton at each O, or a hydride beside each metal atom, relaxed, undid that and relaxed again, and kept any form that was over 0.04 eV lower with no O–O or metal–metal bond. A wider search can still find lower ones. A sputtered or ALD film isn't made so, and its structure may differ.", "known_errors": "At 34 sites r²SCAN's search was repeated with twice the effort and another seed. Of their 60 forms, 49 kept their energy within 0.05 eV. Seven came out lower, by up to 0.4 eV (about 30% of r²SCAN's gap), and four higher, by up to 0.75. Forms in five compositions were relaxed again in cells eight times as large, in r²SCAN at the lower cutoff and with no new search. Some bare vacancies then gave their electrons to the band, and fell by 0.4 to 1.5 eV (30% of r²SCAN's gap or more), so the small cell can hold forms that a film wouldn't. They were all three neutral ones whose filled level lay within 0.3 eV of the conduction edge, three of 13 from there to 0.7, and seven of nine at +1 within 0.6, but none of 13 deeper forms. With electrons kept at the defect, 39 levels moved by 0.05 eV (root mean square; 4% of that gap), and 81 formation energies by 0.06, but 20 others, in which more than five atoms move over 0.5 Å, by 0.18 (15%). At the same structures, 16 r²SCAN levels differed in VASP by 0.04 eV, and 40 formation energies by 0.07 (root mean squares; 3 and 5% of the gap). From each method's conduction edge, 29 levels lay on average 0.57 eV higher in r²SCAN than in the RPA with G₀W₀'s edge, and 0.40 higher in HSE06 (19 and 14% of G₀W₀'s gap). DD-PBE0's and HISS's differed from the RPA's by 2 and 5% of it (root mean squares), though their gaps are 17% wider. Where the ionised vacancy barely stays at its site, how far it settles depends on the search. ", "lab_check": "We found no measured thermodynamic level or formation energy of this defect in an amorphous film, so those and their trends with composition are unchecked. In crystalline ZnO, each method makes the vacancy deep, with no stable +1 charge, as is observed. Its filled level's depth there was 32% (1.0 eV) less than its absorption peak's energy in HSE06, which misses our bar of 0.8 eV, and 9 to 11% less in DD-PBE0 and HISS. With no bar set, 53 neutral vacancies' filled levels in amorphous InGaZnO₄ were compared with the mean optical depths of states in two sorts of transistor, which were put down to vacancies only by comparison with DFT. On average HSE06's were 17 and 31% too shallow, DD-PBE0's 36 and 13% too deep, and HISS's within 15%. HSE06's gap of amorphous InGaZnO₄ is 21% under measured ones, and DD-PBE0's and HISS's are 8 to 9% over.", "cell": {"atoms": "In24 Ga24 Zn24 O96", "side_Å": 12.93, "film's_density_g/cm³": 5.84}, "site": "cell 2, site 100 (InGaZn), an O that was chosen at random, apart from its cell's others", "that_O_in_the_perfect_film": {"its_metals_(and_how_many_O_each_has)": "Ga at 1.93 Å (5 O), Zn at 1.98 Å (4 O), In at 2.09 Å (5 O)", "Bader_charge_e": -1.27, "electron's_potential_energy_over_the_mean_at_O_eV": -0.11, "atoms_within_3.5_Å_xyz": "O 0.00 0.00 0.00; Ga 1.38 1.26 -0.47; Zn 1.04 -1.52 0.71; In -0.97 0.84 1.65; O 0.52 2.34 0.91; O 2.08 0.04 -1.84; In -2.39 0.71 -1.26; O -0.42 -2.81 1.06; O -2.93 -1.16 -0.47; O -0.55 -2.37 -2.16; O -2.89 1.22 0.87; O 1.04 2.51 -1.87; O 2.33 -1.08 2.08; In -1.79 -2.94 -0.58"}, "cell's_gap_eV": {"r²SCAN": 1.43, "HSE06": 2.58, "DD-PBE0": 3.53, "HISS": 3.49, "HSE06, relaxed": 2.64}, "calculated_static_permittivity_in_the_correction": 13.1, "charges": [{"charge": "+2", "starting_structures": "29, of which 1 went to another place or bonding", "film's_change": {"furthest_move": "O by 1.41 Å", "move_over_0.5_Å": "4 O and 2 Zn", "bonds_broken": "3 In–O and 3 Zn–O", "bonds_made": "1 In–O and 2 Zn–O"}, "atoms_within_3.5_Å_xyz": "O -0.62 -1.42 0.90; O 0.63 1.59 0.92; In -1.05 0.53 1.69; Ga 1.74 1.40 -0.51; Zn 1.26 -1.75 1.04; O 2.11 0.04 -1.76; In -2.55 0.78 -1.32; O -0.51 -2.10 -2.09; O -2.86 1.15 0.81; O 1.15 2.57 -1.83; In -1.80 -2.78 -0.61; O -3.20 -1.16 -0.66", "formation_energy_eV": {"r²SCAN": 3.13, "HSE06": 3.28, "DD-PBE0": 4.11, "HISS": 4.18, "HSE06, relaxed": 3.35}, "of_which_the_images'_correction_in_r²SCAN_eV": 0.4, "a_lower_form_one_hop_away": {"hop": "the vacancy moves", "barrier_in_r²SCAN_eV": 0.8, "formation_energy_eV": {"r²SCAN": 2.85, "HSE06": 3.04, "DD-PBE0": 3.89, "HISS": 4.08, "HSE06, relaxed": 3.08}}}, {"charge": "+1", "starting_structures": "3, of which 2 gave electrons to the conduction band", "trapped_electrons": {"of_the_highest_filled_level": "In with 5 O has 20% (and gains 0.33 e), Zn with 3 O has 13% (and gains 0.19 e)", "closest_of_those_metals": "In–Zn at 3.12 Å, against 3.24 in the perfect film"}, "film's_change": {"furthest_move": "O by 0.69 Å", "move_over_0.5_Å": "1 O and 1 Zn", "bonds_made": "1 In–O and 2 Zn–O"}, "trapped_electrons'_Kohn–Sham_level_eV": {"r²SCAN": -0.48, "HSE06": -0.98, "DD-PBE0": -1.8, "HISS": -1.43, "HSE06, relaxed": -1.0}, "formation_energy_eV": {"r²SCAN": 3.83, "HSE06": 3.9, "DD-PBE0": 4.36, "HISS": 4.65, "HSE06, relaxed": 3.94}, "of_which_the_images'_correction_in_r²SCAN_eV": 0.1}, {"charge": "0", "starting_structures": "34, of which 9 gave electrons to the conduction band", "trapped_electrons": {"of_the_highest_filled_level": "In with 4 O has 22% (and gains 0.73 e), Zn with 3 O has 14% (and gains 0.30 e)", "closest_of_those_metals": "In–Zn at 2.76 Å, against 3.24 in the perfect film"}, "film's_change": {"furthest_move": "Zn by 0.58 Å", "move_over_0.5_Å": "1 Zn", "bonds_made": "1 Zn–O"}, "atoms_within_3.5_Å_xyz": "In -0.85 0.47 1.46; Zn 1.03 -1.42 0.75; Ga 1.63 1.48 -0.49; O 0.57 2.23 0.81; O 2.04 0.10 -1.72; In -2.49 0.75 -1.28; O -0.46 -2.71 1.03; O -2.92 -1.15 -0.47; O -0.53 -2.33 -2.14; O -2.85 1.19 0.89; O 2.44 -1.11 2.06; O 1.11 2.59 -1.90", "trapped_electrons'_Kohn–Sham_level_eV": {"r²SCAN": -0.65, "HSE06": -1.24, "DD-PBE0": -2.08, "HISS": -1.72, "HSE06, relaxed": -1.26}, "formation_energy_eV": {"r²SCAN": 3.5, "HSE06": 3.31, "DD-PBE0": 3.38, "HISS": 3.77, "HSE06, relaxed": 3.32}, "a_lower_form_one_hop_away": {"hop": "the vacancy moves", "barrier_in_r²SCAN_eV": 0.77, "formation_energy_eV": {"r²SCAN": 3.1, "HSE06": 2.81, "DD-PBE0": 2.85, "HISS": 3.07, "HSE06, relaxed": 2.82}}}], "level_(+2/0)_from_the_conduction_edge_eV": {"r²SCAN": 0.19, "HSE06": 0.02, "DD-PBE0": -0.37, "HISS": -0.21, "HSE06, relaxed": -0.01}, "that_level_with_the_lower_forms_one_hop_away_eV": {"r²SCAN": 0.12, "HSE06": -0.12, "DD-PBE0": -0.52, "HISS": -0.5, "HSE06, relaxed": -0.13}, "stable_charge_at_the_conduction_edge,_before_any_hop": {"r²SCAN": "+2", "HSE06": "+2", "DD-PBE0": "0", "HISS": "0", "HSE06, relaxed": "0"}, "those_methods_agree_on_it": false, "levels_with_every_charge_at_the_chosen_site_eV": {"(+2/+1)": {"r²SCAN": 0.71, "HSE06": 0.61, "DD-PBE0": 0.24, "HISS": 0.47, "HSE06, relaxed": 0.58}, "(+1/0)": {"r²SCAN": -0.34, "HSE06": -0.58, "DD-PBE0": -0.98, "HISS": -0.88, "HSE06, relaxed": -0.61}}, "correlation_energy_U_there,_the_second_electron's_level_less_the_first's_eV": {"r²SCAN": -1.04, "HSE06": -1.19, "DD-PBE0": -1.22, "HISS": -1.35, "HSE06, relaxed": -1.2}, "notes": ["At charge +1, in r²SCAN, the highest filled level lies over the conduction edge or within 0.6 eV of it, so in a larger cell the band may take its electrons.", "In HSE06, the other charge is the stable one after that hop."], "note_on_the_runs": "A run of rough relaxations has up to four, with the time of all and the steps of the longest.", "run_times": ["rough r²SCAN relaxations of a search, in our DFT code, 18 runs (167 to 168 atoms): 65 to 499 s each on 4 vCPUs (AMD EPYC, Intel Xeon).", "relaxations with a learned potential, and not DFT, 2 runs (167 atoms): 7 s each on one shared H100.", "rough r²SCAN relaxations of a search, in our DFT code, 11 runs (167 to 168 atoms): 40 to 517 s each on 8 vCPUs (AMD EPYC).", "r²SCAN relaxation and single point, in our DFT code, 6 runs (167 to 168 atoms): 148 to 430 s each on 8 vCPUs (AMD EPYC).", "single points in HSE06, DD-PBE0, HISS, with the search for lower states, in our DFT code, 3 runs (167 atoms): 41 to 193 s each on one H200.", "HSE06 relaxation and single point, in our DFT code, 4 runs (167 to 168 atoms): 24 to 65 s each on one H200.", "the molecule O₂ in each method, in our DFT code (2 atoms): 231 s on 8 vCPUs (AMD EPYC).", "r²SCAN force constants by finite differences, in our DFT code (168 atoms): 225 s on 8 vCPUs (AMD EPYC).", "single points in HSE06, DD-PBE0, HISS, with the search for lower states, in our DFT code (168 atoms): 45 s on one H100.", "single points in r²SCAN, HSE06, DD-PBE0, HISS, with the search for lower states, in our DFT code (168 atoms): 114 s on one H200.", "single points in HSE06, with the search for lower states, in our DFT code (168 atoms): 34 s on one H200."]}